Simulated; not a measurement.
{"formula": "Pd4Pt7Cu", "space_group": "P-3m1", "property": "orbital make-up of the electronic states", "method": {"name": "r²SCAN, with Löwdin's projections of the states", "program": "our DFT code", "known_error": "In our tests on 61 crystals, our DFT code and VASP agreed within 0.05 eV on a centre and 1 point on a share nine times in ten, but another choice of orbitals often changes a share by 10 to 60% of itself, and typically moves a centre by 0.1 eV, or by 0.3 for an early metal's d and 0.7 for a metal's p."}, "notes": ["Our DFT code projects the states on free atoms' orbitals, made orthogonal by Löwdin's method, and our own script averages over energy, so counts and shares are approximate.", "A shell's centre is the mean energy of the middle 80% of its filled states, over all its element's atoms, and its marks are the means around their 10% and 90% points. Its count includes its share of the bonds, so a formally empty shell has one too.", "Energies are from the Fermi level, and states are counted down to −12 eV. A shell may have gaps between its marks, so its centre is a mean and needn't be a level. Weight in a distant band can pull a mark far out, and the centre too.", "Densities of states are of both spins, and are converged to about 5%, except beside narrow peaks and in dips. Those at the Fermi level are averaged over about 0.1 eV, so beside a steep edge they take in its tail.", "The rest of the states lies in shells that aren't named, such as most elements' outer s, or in no orbital, as between the atoms. Most metals' empty p shells aren't projected on, so their neighbours' counts and shares take in part of that weight.", "These states are calculated without spin–orbit coupling, which would split Pt 5d."], "caution": "The crystal's structure or ground state is in some doubt; see the notes after the results.", "structure": {"cell": {"a": 2.754, "c": 27.173}, "sites": [["Pd", "2d", "1/3", "2/3", 0.0842], ["Pd", "2d", "1/3", "2/3", 0.3379], ["Pt", "1a", 0, 0, 0], ["Pt", "2c", 0, 0, 0.2537], ["Pt", "2d", "1/3", "2/3", 0.5768], ["Pt", "2d", "1/3", "2/3", 0.8319], ["Cu", "1b", 0, 0, 0.5]], "relaxed_in": "r²SCAN", "starting_structure": "a calculated one from the Alexandria database"}, "values": {"filled_shells": {"Pd 4d": {"electrons_per_atom": 9.2, "centre_eV": -2.65, "lower_mark_eV": -5.1, "upper_mark_eV": -0.5}, "Pt 5d": {"electrons_per_atom": 8.9, "centre_eV": -3.32, "lower_mark_eV": -5.9, "upper_mark_eV": -0.6}, "Cu 3d": {"electrons_per_atom": 9.7, "centre_eV": -2.29, "lower_mark_eV": -4.1, "upper_mark_eV": -1.0}}, "states_at_the_fermi_level_per_eV_per_atom": 1.59, "mean_states_per_eV_per_atom_in_ranges_from_the_fermi_level": {"−1.5 to 0 eV": 1.5, "−0.3 to 0 eV": 1.73, "0 to 0.3 eV": 1.18, "0 to 1.5 eV": 0.49}, "shares_at_the_fermi_level_percent": {"Pt 5d": 56, "Pd 4d": 37, "Cu 3d": 2, "the rest": 5}, "states_at_the_fermi_level_per_eV_per_atom_of_its_element": {"Pd 4d": 1.76, "Pt 5d": 1.53, "Cu 3d": 0.44}}, "ground_state": {"method": "r²SCAN", "program": "our DFT code", "energy_above_hull_meV_per_atom": 22, "magnetic_order": "ferromagnetic", "kind_of_order_is_decided_in_this_method": false}, "notes_on_the_results": {"notes": ["Within 1.5 eV of the Fermi level the density of states, per eV and atom and averaged over about 0.1 eV, is highest (1.76) at −0.25 eV. Within 1.5 eV of the Fermi level it is lowest (0.25) at +1.40 eV.", "The remaining notes are on the crystal's structure and ground state.", "The magnetic order is undecided, since the lowest states are too close to rank with confidence. DFT often gives a metal weak moments that the real one lacks, so this one's may not be real.", "The moments vanish in a run with spin–orbit coupling, so the magnetic order that is given may exist only without it."]}, "run_times": {"this_property": ["Our DFT code, r²SCAN single point with density of states, 2 runs (12 atoms, 2,187-point k-mesh for the density of states, spin-polarised): 83 s (675 k-points) and 1.9 min (1,452 k-points) on 16 vCPUs (AMD EPYC)."]}}